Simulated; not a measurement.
{"title": "Infrared bands before and after a step. Br* + H* → HBr(g), at two bonded surface atoms (Ge–Br and Ge–H) on otherwise H-covered Si(110)", "sort": "recombinative desorption", "process": "epitaxy on Si from the vapour, or its doping, pretreatment or contamination", "equation": "Br* + H* → HBr(g)", "surface": "H-covered Si(110): unreconstructed. Each dangling bond bears H, except at the reacting site. The site is two bonded surface atoms (Ge and Ge), of which the first bears Br and the second H. In the equation, * marks a group on the surface.", "series": [{"series": "recombinative desorption, as the reaction changes (crystal: Si; face: (110); cover of the other sites: H; site: two bonded surface atoms; site's atoms: Ge and Ge)", "what_changes": "the reaction", "here": "Br* + H* → HBr(g), at two bonded surface atoms (Ge–Br and Ge–H)"}, {"series": "recombinative desorption, as the site's atoms change (reaction: Br* + H* → HBr(g); crystal: Si; face: (110); cover of the other sites: H; site: two bonded surface atoms)", "what_changes": "the site's atoms", "here": "at two bonded surface atoms (Ge–Br and Ge–H)"}, {"series": "recombinative desorption, as the face changes (reaction: Br* + H* → HBr(g); crystal: Si; cover of the other sites: H; site's atoms: Ge and Ge)", "what_changes": "the face", "here": "(110), at two bonded surface atoms (Ge–Br and Ge–H)"}, {"series": "recombinative desorption, as the site changes (reaction: Br* + H* → HBr(g); crystal: Si; face: (110); cover of the other sites: H; site's atoms: Ge and Ge)", "what_changes": "the site", "here": "at two bonded surface atoms (Ge–Br and Ge–H)"}], "method": {"structures": "The slab has 5 atomic layers, and was built at the bulk's r²SCAN+rVV10 lattice constants. Its lowest layer is held, as is the underside's ending of H. The top's reconstruction and cover were chosen, and weren't tested against others. A learned potential (or in a few steps a rule) proposed the step's product, and r²SCAN+rVV10 in our DFT code relaxed it and the surface before the step. Lower forms may exist. The periodic cell is 11.53 by 10.87 Å at 90°, with about 10 Å of vacuum along z. For this record each method relaxed all but the 24 held atoms again, in that same cell, by our quasi-Newton optimiser on VASP's forces, to 0.015 eV/Å unless a doubt says otherwise.", "dft": "Plane-wave PAW DFT in VASP 6.6.1, with a cutoff of 520 eV, a 2×2 mesh of k-points shifted from Γ by 0.5 and 0.5 of a step, Gaussian smearing of 0.02 eV, a dipole correction, and no spin unless a note says so. A value is r²SCAN+rVV10's unless it names another method.", "vibrations": "Each method's force constants are from central differences of its forces, at ±0.03 Å, or ±0.015 Å for an H on C, N, O, F or another H. Only the atoms whose positions are listed move: the added and the reacting groups, some other groups whose bond to H the step stretches, shortens or turns, and some of the atoms that hold them. The others are held in place, and atoms that a translation of the slab relates share their constants.", "bands": "A band gathers nearby modes with one assignment, and gives their summed intensity and their mean wavenumber, weighted by the intensities of r²SCAN+rVV10's modes. Another method's modes, and those with every moving H replaced by D, are matched by overlap, and left out where that is poor. Modes under 300 cm⁻¹ aren't given, nor the slab's own, nor most that are dark because like groups move out of phase. A band's coupling is the kinetic energy that the held neighbours would have as free masses, as a share of its own. It's stated from 4%, where the band is less sure, and the band is left out from 8%, or from 30% for a ligand's own motion. Some that are given still lie among the slab's own phonons, and would mix with them.", "assignments": "Our code makes the assignments, by each bond's share of the potential energy and the bends' kinetic energies. Shares are rough for bends, and for bonds in a ring or a bridge, so a name with a share under half is unsure too. “On” lists a group's bonded neighbours, and a dash says nothing of a bond's order. A force constant is the Cartesian one between the bond's two atoms, along the bond, and not a valence one.", "intensities": "An intensity is the usual double-harmonic one, per mole of cells, for only the named directions of the field. The normal one is from the slope of the whole cell's dipole, so it includes the slab's screening, and is that for a field in the vacuum. That slope is found from the forces in fields of ±0.1 V/Å. The in-plane one sums both directions, from PBEsol's Born charges by perturbation theory, with no dipole correction. These are rough on so few k-points, and what their sum misses zero by is taken off the slab's own heavy atoms. ", "anharmonicity": "“With anharmonicity” is an estimate for stretches of H, which takes each bond as a Morse oscillator whose exponent is from DFT's forces at ±0.06 Å, with one exponent for all of a carbon's H. It's rough for hydrogen-bonded groups."}, "known_errors": ["Against 31 measured bands of groups on semiconductors, r²SCAN+rVV10's wavenumbers (with anharmonicity for stretches of H, and otherwise harmonic) are a median 0.6% off, or 12 cm⁻¹, with 12 too high. 30 are within 6%, and the worst is 7% off. Of 23 differences of 20 cm⁻¹ or more between like bands, 23 have the right sign, and their median error is 30%. That passed our marks, which were a median of 2.5%, nine in ten within 6%, four signs in five, and differences to 50%.", "Intensities weren't checked on surfaces. In 21 measured bands of 8 small gases, r²SCAN+rVV10's are a median 18% off, and lie between 0.7 and 1.6 times the measured ones, which are themselves unsure by 10 to 20%.", "The former's intensities of over 10 km/mol changed by a median of under 1% (at most 87%).", "The former's intensities of over 10 km/mol changed by a median 3% (at most 25%).", "Wavenumbers are unscaled, and are for this one structure at rest, with its periodic images moving in phase. Overtones, Fermi resonances, line widths, temperature, other conformers and sites, and coupling to groups that are held are all left out."], "before_the_step": {"moving_atoms": "Ge₂Si₃H₄Br", "modes_given": "12 of 30", "bands": [{"assignment": "Si–H stretch of SiH on three Si", "at": "Si8 Si9", "modes": 2, "harmonic_per_cm": {"r²SCAN+rVV10": 2182, "rev-vdW-DF2": 2107, "PBEsol": 2107}, "with_anharmonicity_per_cm": 2104, "harmonic_with_D_per_cm": 1569, "bond_Å": {"r²SCAN+rVV10": 1.489, "rev-vdW-DF2": 1.502, "PBEsol": 1.505}, "force_constant_eV_per_Å2": 16.3}, {"assignment": "Si–H stretch of SiH on Ge and two Si", "at": "Si4", "modes": 1, "harmonic_per_cm": {"r²SCAN+rVV10": 2162, "rev-vdW-DF2": 2085, "PBEsol": 2097}, "with_anharmonicity_per_cm": 2083, "harmonic_with_D_per_cm": 1555, "bond_Å": {"r²SCAN+rVV10": 1.492, "rev-vdW-DF2": 1.505, "PBEsol": 1.506}, "force_constant_eV_per_Å2": 16.1}, {"assignment": "Ge–H stretch of GeH on Ge and two Si", "at": "Ge2", "modes": 1, "harmonic_per_cm": {"r²SCAN+rVV10": 2075, "rev-vdW-DF2": 1989, "PBEsol": 2016}, "with_anharmonicity_per_cm": 1995, "harmonic_with_D_per_cm": 1477, "normal_intensity_km_per_mol": {"r²SCAN+rVV10": 11, "rev-vdW-DF2": 10, "PBEsol": 8.5}, "in_plane_intensity_km_per_mol": {"PBEsol": 130}, "bond_Å": {"r²SCAN+rVV10": 1.538, "rev-vdW-DF2": 1.552, "PBEsol": 1.546}, "force_constant_eV_per_Å2": 15.1}, {"assignment": "bend of SiH on Ge and two Si", "at": "Si4", "modes": 2, "harmonic_per_cm": {"r²SCAN+rVV10": 624, "rev-vdW-DF2": 601, "PBEsol": 586}, "range_per_cm": [622, 631], "harmonic_with_D_per_cm": 472, "normal_intensity_km_per_mol": {"r²SCAN+rVV10": 1.7, "rev-vdW-DF2": 1.3, "PBEsol": 1.2}}, {"assignment": "bend of SiH on three Si", "at": "Si8 Si9", "modes": 4, "harmonic_per_cm": {"r²SCAN+rVV10": 622, "rev-vdW-DF2": 600, "PBEsol": 584}, "range_per_cm": [609, 639], "harmonic_with_D_per_cm": 465, "normal_intensity_km_per_mol": {"r²SCAN+rVV10": 1.6, "rev-vdW-DF2": 2.0, "PBEsol": 1.4}}, {"assignment": "bend of GeH on Ge and two Si", "at": "Ge2", "modes": 2, "harmonic_per_cm": {"r²SCAN+rVV10": 573, "rev-vdW-DF2": 550, "PBEsol": 542}, "range_per_cm": [563, 583], "harmonic_with_D_per_cm": 411, "normal_intensity_km_per_mol": {"r²SCAN+rVV10": 1.1, "rev-vdW-DF2": 1.1, "PBEsol": 0.7}}], "agreement": "rev-vdW-DF2's wavenumbers lie a mean 3.7% below r²SCAN+rVV10's, and it agrees on the order of 5 of 5 pairs of bands 20 to 200 cm⁻¹ apart. PBEsol's wavenumbers lie a mean 4.5% below r²SCAN+rVV10's, and it agrees on the order of 5 of 5 pairs of bands 20 to 200 cm⁻¹ apart.", "positions_Å": "Ge2 3.77 1.31 13.65; Si4 1.88 2.73 13.64; Ge5 5.79 2.63 13.60; Si8 3.83 6.83 13.64; Si9 7.71 6.83 13.63; H75 1.89 3.60 14.86; H78 3.78 5.97 14.85; H79 7.77 5.97 14.85; H83 3.80 0.42 14.91; Br84 5.80 3.83 15.63"}, "after_the_step": {"moving_atoms": "Si₃H₃", "modes_given": "9 of 18", "bands": [{"assignment": "Si–H stretch of SiH on three Si", "at": "Si8 Si9", "modes": 2, "harmonic_per_cm": {"r²SCAN+rVV10": 2141, "rev-vdW-DF2": 2064, "PBEsol": 2078}, "with_anharmonicity_per_cm": 2061, "harmonic_with_D_per_cm": 1540, "bond_Å": {"r²SCAN+rVV10": 1.496, "rev-vdW-DF2": 1.509, "PBEsol": 1.51}, "force_constant_eV_per_Å2": 15.7}, {"assignment": "Si–H stretch of SiH on Ge and two Si", "at": "Si4", "modes": 1, "harmonic_per_cm": {"r²SCAN+rVV10": 2129, "rev-vdW-DF2": 2048, "PBEsol": 2061}, "with_anharmonicity_per_cm": 2048, "harmonic_with_D_per_cm": 1531, "bond_Å": {"r²SCAN+rVV10": 1.497, "rev-vdW-DF2": 1.511, "PBEsol": 1.513}, "force_constant_eV_per_Å2": 15.6}, {"assignment": "bend of SiH on three Si", "at": "Si8 Si9", "modes": 4, "harmonic_per_cm": {"r²SCAN+rVV10": 626, "rev-vdW-DF2": 603, "PBEsol": 590}, "range_per_cm": [618, 635], "harmonic_with_D_per_cm": 468, "normal_intensity_km_per_mol": {"r²SCAN+rVV10": 1.8, "rev-vdW-DF2": 1.6, "PBEsol": 1.5}}, {"assignment": "bend of SiH on Ge and two Si", "at": "Si4", "modes": 2, "harmonic_per_cm": {"r²SCAN+rVV10": 614, "rev-vdW-DF2": 590, "PBEsol": 578}, "range_per_cm": [609, 642], "harmonic_with_D_per_cm": 454, "normal_intensity_km_per_mol": {"r²SCAN+rVV10": 1.8, "rev-vdW-DF2": 2.0, "PBEsol": 1.1}}], "agreement": "rev-vdW-DF2's wavenumbers lie a mean 3.7% below r²SCAN+rVV10's. PBEsol's wavenumbers lie a mean 4.4% below r²SCAN+rVV10's.", "positions_Å": "Si4 1.92 2.67 13.63; Si8 3.84 6.80 13.62; Si9 7.69 6.80 13.62; H75 1.83 3.59 14.81; H78 3.85 5.91 14.82; H79 7.68 5.91 14.82"}, "difference_spectrum": {"about": "r²SCAN+rVV10's harmonic spectrum of the moving groups alone, after the step less before, for a field along the normal, with Gaussian lines 20 cm⁻¹ wide at half height. These are its largest peaks above 950 cm⁻¹ that come from the bands given, each as the km/mol of one line of the same height. A band that only shifts makes a loss beside a gain, though one of the two can be too low or too weak to be listed. Gases aren't included. Nor are any groups that were held, whose intensities can change by as much or more, as an adsorbate screens or turns them.", "peaks": [{"per_cm": 2181, "mostly": "Si–H stretch of SiH on three Si"}, {"per_cm": 2140, "mostly": "Si–H stretch of SiH on three Si"}, {"per_cm": 2075, "mostly": "Ge–H stretch of GeH on Ge and two Si"}], "held_groups": "By PBEsol's forces in fields of ±0.1 V/Å, and with each bond as a local mode, the held bonds' stretches' summed normal intensity goes from 40 to 48 km/mol for 7 Si–H."}, "run_times": ["r²SCAN+rVV10 relaxation in VASP, after a rough warm-up in PBEsol, 2 runs (82 to 84 atoms): 658 to 776 s each on 32 vCPUs (Intel Xeon).", "r²SCAN+rVV10 force constants and dipole derivatives by finite differences in VASP, after a rough warm-up in PBEsol, 5 runs (82 to 84 atoms): 2,151 to 5,247 s each on 32 vCPUs (AMD EPYC, Intel Xeon).", "r²SCAN+rVV10 forces in two fields along the normal in VASP, after a rough warm-up in PBEsol, 2 runs (82 to 84 atoms): 462 to 602 s each on 32 vCPUs (AMD EPYC, Intel Xeon).", "rev-vdW-DF2 relaxation in VASP, after a rough warm-up in PBEsol, 2 runs (82 to 84 atoms): 658 to 1,195 s each on 16 vCPUs (AMD EPYC).", "rev-vdW-DF2 force constants and dipole derivatives by finite differences in VASP, after a rough warm-up in PBEsol, 3 runs (82 to 84 atoms): 2,992 to 5,918 s each on 16 vCPUs (AMD EPYC, Intel Xeon).", "rev-vdW-DF2 forces in two fields along the normal in VASP, after a rough warm-up in PBEsol, 2 runs (82 to 84 atoms): 529 to 784 s each on 16 vCPUs (AMD EPYC).", "PBEsol relaxation in VASP, after a rough warm-up in PBEsol, 2 runs (82 to 84 atoms): 302 to 452 s each on 16 vCPUs (Intel Xeon).", "PBEsol force constants and dipole derivatives by finite differences in VASP, after a rough warm-up in PBEsol, 3 runs (82 to 84 atoms): 1,595 to 4,308 s each on 16 vCPUs (AMD EPYC, Intel Xeon).", "PBEsol Born charges by perturbation theory in VASP, after a rough warm-up in PBEsol, 2 runs (82 to 84 atoms): 1,650 to 1,851 s each on 16 vCPUs (AMD EPYC).", "PBEsol forces in two fields along the normal in VASP, after a rough warm-up in PBEsol, 2 runs (82 to 84 atoms): 271 to 333 s each on 16 vCPUs (AMD EPYC)."]}